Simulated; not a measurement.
{"formula": "Ba2MgWO6", "space_group": "Fm-3m", "property": "the band gap in LAK, TASK, mTASK or HLE17, semilocal stand-ins for a hybrid", "method": {"name": "a meta-GGA made for gaps, starting from the crystal as relaxed in r²SCAN", "program": "VASP 6.6.1", "settings": {"functional": "HLE17"}, "run_in": "HLE17", "in_general": "Each meta-GGA is self-consistent on the ground state's structure and magnetic order, without spin–orbit coupling. In our tests against measured gaps, mean errors for s–p semiconductors and wide-gap insulators were: TASK +0.1 and −0.5 eV, mTASK +0.4 and +0.5, LAK −0.2 and −2.4, HLE17 −0.3 and −1.7, and r²SCAN −0.6 and −2.5. All were low for oxides with empty d shells, and TASK averaged −0.7 in oxides and fluorides. VASP gives the levels, and our own scripts find the band edges. Any check in GPAW calls Libxc through a wrapper of our own for LAK and HLE17, and makes some of its PAW files afresh.", "caveats": ["HLE17's authors scaled its exchange and correlation empirically, partly to match semiconductors' measured band gaps, and this crystal may have been among those used."]}, "values": {"band_gap_in_HLE17_in_eV": 3.09, "excess_of_the_least_direct_gap_over_the_band_gap_in_HLE17_in_eV": 0.04}, "structure": {"cell": {"a": 8.113}, "sites": [["Ba", "8c", 0.25, 0.25, 0.25], ["Mg", "4a", 0, 0, 0], ["W", "4b", 0.5, 0.5, 0.5], ["O", "24e", 0.262, 0, 0]], "relaxed_in": "r²SCAN", "starting_structure": "a measured one from the Crystallography Open Database"}, "notes_on_the_results": {"notes": ["Band gap in HLE17, by VASP, on the structure that r²SCAN gave: 3.09 eV, indirect, from Γ to X. The least direct gap is 3.13 eV, at X.", "Band gap in r²SCAN itself, by our DFT code in the ground state: 3.33 eV, indirect, from Γ to X."]}, "run_times": {"this_calculation": ["VASP, HLE17 ground state and band-edge search (10 atoms, 4×4×4 k-mesh): 3.0 min on 16 vCPUs (AMD EPYC)."]}}